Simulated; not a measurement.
{"formula": "Mn2TiSn", "space_group": "Fm-3m", "property": "optical response and colour of a metal", "method": {"name": "r²SCAN", "program": "dft", "known_error": "In our tests on 21 metals, its reflectance near 633 nm missed the measured one by 4 percentage points in the median, but by 19 to 28 in copper, TiN and AuAl₂, and in an earlier test by 38 in VN."}, "notes": ["The spectrum is that of independent particles, without local fields or spin–orbit coupling. The free electrons' damping isn't calculated, but taken as 0.1 eV. The transitions between bands are smeared by 0.1 eV, and their lifetimes, which would smooth peaks and dips, are left out.", "A reflectance is a flat surface's at normal incidence, and the colour is that of its mirror reflection in daylight. They and ε are means over polarisations. The film is free-standing and has that mean ε, and the sunlight is AM1.5G. The sphere is far smaller than the wavelength, and a value for a range is a mean over photon energy.", "These are the figures of the magnetic order that is given, and can change much with that order. The plasma energy and colour can be far off if the moments are false.", "The lowest plasmon is taken as the first energy at which ε₁ rises through zero with an ε₂ under 2, or under 5 if that zero is sharp. The strongest peak of energy loss can lie far higher. Over 8 eV ε₁ often grazes zero, so the plasmon can be many eV wide, and another zero could have counted. Its energy hasn't been tested against measurement.", "The remaining notes are on the crystal's structure and ground state.", "r²SCAN can give a metal moments that are too large, or that the real one lacks, and can choose the wrong order.", "r²SCAN's large moments on Mn made several metals' volumes over 5% too large in our tests."], "structure": {"cell": {"a": 6.38}, "sites": [["Mn", "8c", 0.25, 0.25, 0.25], ["Ti", "4a", 0, 0, 0], ["Sn", "4b", 0.5, 0.5, 0.5]], "relaxed_in": "r²SCAN", "starting_structure": "a calculated one from the Alexandria database"}, "values": {"unscreened_plasma_energy_of_free_electrons_eV": 3.95, "lowest_plasmon_eV": 15.95, "interband_onset_eV": null, "reflectance_percent": {"450 nm": 47, "550 nm": 51, "633 nm": 58, "650 nm": 58}, "permittivity_at_633_nm": {"ε1": -2.3, "ε2": 23}, "interband_ε2": {"0.5 eV": 21, "0.75 eV": 30, "1 eV": 29, "1.25 eV": 22, "1.5 eV": 19, "2 eV": 21, "3 eV": 11, "5 eV": 9.2}, "plasmonic_quality_−ε1/ε2_at_633_nm": 0.1, "colour_CIELAB": {"L*": 77, "a*": 3, "b*": 5, "C*": 6}, "sunlight_absorbed_by_an_opaque_piece_percent": 47, "daylight_through_a_10_nm_film_percent": 26, "absorption_of_a_small_sphere_in_water_um2_per_um3": {"400 to 700 nm": 17, "700 to 1350 nm": 5.3}, "mean_interband_ε2_from_800_to_2500_nm": 25}, "ground_state": {"method": "r²SCAN", "program": "dft", "energy_above_hull_meV_per_atom": 0, "magnetic_order": "ferrimagnetic"}, "notes_on_the_results": {"notes": ["The mean ε₁ first rises through zero at 0.67 eV, but with an ε₂ of 32 that is too damped to count as a plasmon. The lowest zero that is sharp, or has little loss, is the plasmon at 15.95 eV.", "Up to 8 eV, the mean ε₂ of the transitions between bands has local peaks of 30 at 0.8 eV, 28 at 1.8 eV and 13 at 3.8 eV. It is already over 1 at 0.3 eV, the lowest energy that is looked at, so no onset is given. A clear window, in which it stays under 1 just above the plasmon, is looked for only where the plasmon lies under 5 eV.", "Between 0.5 and 5 eV, a small sphere of it in water absorbs with its most prominent peak at 3.12 eV, where its cross-section for each volume is 28 μm² per μm³ and ε is 1.2 + 9.8i. By 5 eV that cross-section has risen further, to 51. The sphere's plasmon needs ε₁ near −3.5 and a small ε₂."]}, "run_times": {"this_property": ["r²SCAN single point with independent-particle optics (4 atoms, 15×15×15 k-mesh, 67 bands, k·p interpolation between the k-points, spin-polarised): 54 s on 4 vCPUs (AMD EPYC)."]}}